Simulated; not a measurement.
{"series": "A molecule breaks one of a surface atom's bonds (the etchant: HF; the proton's relay: HF; the surface: β-Si₃N₄(10-10) with 4.5 NH₂ and 4.5 NH per nm²; the site: 1; the atom's end groups at first: F; the kind of bond: one to the solid; the earlier steps' gas: HF)", "what_changes": "the number of earlier steps on that atom", "about": "These values are gathered from the members' own records, and the series may have further members that aren't given here. A pair of members is compared in the methods that have both. The methods disagree on it if two put it in opposite orders, each by more than any stated margin, and it's otherwise too close to tell if one is within that margin. Signs are counted likewise. A percentage is null where the mean size is within the margin. Agreement between methods doesn't show that they're right.", "quantities": [{"quantity": "the adsorption energy, in eV"}, {"quantity": "the reaction energy, in eV", "methods_and_checks": [{"for": ["0, (*N)₃SiF, bond to *N (a back bond)", "2, (*N)SiF₃, bond to *N (a back bond)"], "about": "Plane-wave PAW DFT on slabs in VASP 6.6.1, with no zero-point terms. A learned potential proposed the structures, r²SCAN+rVV10 converged them, and any other method is a single point on those. Where 17 saddles from the same search were set against experiments, mostly for small molecules on silicon and metals, r²SCAN+rVV10's energy from the gas was off by 0.38 eV on average (70% of their mean size), and too low in 16. Against seven measured activation energies of eliminations from silanes, halodisilanes and germanes in the gas, r²SCAN+rVV10 with zero-point terms was off by 0.18 eV on average (8%), and missed our mark on the changes between like reactions (0.28 eV off, or about 100% of their mean size). On those molecules ωB97M-V (7%) and CCSD(T) (5%) met our marks. The highest step of one atom's removal didn't predict the measured activation energies of eight whole etches of Si and SiO₂, and missed our mark. Three of those, all by halogens or their atoms, had a stage for which no path to a stable product was found, and the other five were off by 0.8 eV on average (about 80%). These checks, and any counts of repeated searches, are from calculations in our DFT code, another code. The quickest 26 of 28 steps that were searched afresh in both codes had the same sort of outcome, though in one a search found only a part of the path. Their r²SCAN+rVV10 barriers and other energies differed by a mean 0.018 eV (under 2%), and by at most 0.05 eV but for two reaction energies (0.13 and 0.28 eV), whose searches probably found different products. The other 2 weren't compared. RPBE has no dispersion term, so can put a state that dispersion binds, as it does a large adsorbed molecule, far too high. The methods' agreement is therefore also counted without it."}, {"for": ["1, (*N)₂SiF₂, bond to *N (a back bond)"], "about": "Plane-wave PAW DFT on slabs in VASP 6.6.1, with no zero-point terms. A learned potential proposed the structures, r²SCAN+rVV10 converged them, and any other method is a single point on those. Where 17 saddles from the same search were set against experiments, mostly for small molecules on silicon and metals, r²SCAN+rVV10's energy from the gas was off by 0.38 eV on average (70% of their mean size), and too low in 16. Against seven measured activation energies of eliminations from silanes, halodisilanes and germanes in the gas, r²SCAN+rVV10 with zero-point terms was off by 0.18 eV on average (8%), and missed our mark on the changes between like reactions (0.28 eV off, or about 100% of their mean size). On those molecules ωB97M-V (7%) and CCSD(T) (5%) met our marks. The highest step of one atom's removal didn't predict the measured activation energies of eight whole etches of Si and SiO₂, and missed our mark. Three of those, all by halogens or their atoms, had a stage for which no path to a stable product was found, and the other five were off by 0.8 eV on average (about 80%). These checks, and any counts of repeated searches, are from calculations in our DFT code, another code. The quickest 26 of 28 steps that were searched afresh in both codes had the same sort of outcome, though in one a search found only a part of the path. Their r²SCAN+rVV10 barriers and other energies differed by a mean 0.018 eV (under 2%), and by at most 0.05 eV but for two reaction energies (0.13 and 0.28 eV), whose searches probably found different products. The other 2 weren't compared. RPBE has no dispersion term, so can put a state that dispersion binds, as it does a large adsorbed molecule, far too high. The methods' agreement is therefore also counted without it. A value “on a cluster” is a hybrid's on the slab, corrected to the named method on a cluster that is cut from it, and so isn't independent of that hybrid's."}], "agreement": {"margin": 0.03, "all methods but RPBE": {"on_each_pair's_order": {"agree": 3, "disagree": 0}}, "all methods": {"on_each_pair's_order": {"agree": 1, "disagree": 2}}, "HSE06-D3(BJ) against r²SCAN+rVV10": {"on_each_pair's_order": {"agree": 3, "disagree": 0}, "mean_difference": 0.147, "mean_absolute_difference_as_percent_of_the_mean_size": 18.6}, "rev-vdW-DF2 against r²SCAN+rVV10": {"on_each_pair's_order": {"agree": 3, "disagree": 0}, "mean_difference": 0.103, "mean_absolute_difference_as_percent_of_the_mean_size": 13.1}, "RPBE against r²SCAN+rVV10": {"on_each_pair's_order": {"agree": 1, "disagree": 2}, "mean_difference": 0.0767, "mean_absolute_difference_as_percent_of_the_mean_size": 62.9}}}]}